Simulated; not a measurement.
{"material": "amorphous B₀.₉Si₀.₁O₁.₅₅ on Ge₇Sn", "family": "amorphous insulators on silicon, germanium and other cubic channels", "design": {"channel": "Ge7Sn", "host": "B", "guest": "Si", "share": 0.1, "nitrogen": 0}, "what": "one cell of amorphous B₀.₉Si₀.₁O₁.₅₅", "formula": "B46O79Si5", "method": "Quenched from the melt with the learned potential PET-MAD, which also gave the vibrations, and relaxed with its cell in r²SCAN (our DFT code). The gap with vibrations is from one snapshot, so its difference from the gap at rest is noisy. A gap is at Γ. It passes over one filled level for every 20 anions, and up to as many empty ones that are spread over fewer than ten atoms. The optical permittivity is from r²SCAN in VASP.", "check_against_measurements": {"summary": "This method failed its check, against internal photoemission from one group on 12 channels and photoemission from seven groups on silicon. Between channels, a change in the insulator's conduction edge over the channel's valence edge was 0.68 eV off (root mean square), where 0.5 was allowed and predicting no change gives 0.70. A change of insulator was 0.69 eV off for electrons, against 0.64, and 0.87 for holes, against 0.92. Without silica, both were about twice as far off as predicting no change. Against internal photoemission, the conduction edges of insulators other than silica lay 0.5 eV too low on silicon, on average, and 0.5 eV too high on germanium. Barriers for holes were 0.7 eV too high on average, and Al₂O₃'s and HfO₂'s on silicon 0.9 to 2.3 eV too high. Nine of the alloy channels weren't compared, SiGe among them. The channel's gap, which the barrier for electrons subtracts, is unchecked, as are the density, the permittivity and the bonds.", "properties": {}}, "caveats": ["By our own rule, a cell is partly crystallised if its cations' strongest Bragg peak is over half a perfect crystal's. Glassy ones have 0.15 to 0.4 of it, and some lie between.", "The hybrid's gaps of these glasses can miss those of real films by about 2 eV either way. Silica's is 9.9 eV against a measured 8.9 (Afanas'ev and Stesmans, 2000)."], "quench_ps": 13.8, "partly_crystallised": false, "density_g_cm3": 1.589, "optical_permittivity_zz": 1.91, "gap_ev": {"r2scan": 6.702, "hse06": 7.731, "dielectric_dependent_pbe0": 11.236, "dielectric_dependent_pbe0_with_vibrations": 10.822}, "cations": {"B": {"anions_around": 3.0, "median_bond_angstrom": 1.365}, "Si": {"anions_around": 4.0, "median_bond_angstrom": 1.616}}, "largest_force_left_ev_angstrom": 0.025, "structure_from_learned_potential": {"lattice_angstrom": [[12.405, 0.0, 0.0], [0.0, 12.405, 0.0], [0.0, 0.0, 12.405]], "sites_fractional": [["O", 0.8138, 0.3106, 0.9502], ["B", 0.7641, 0.0379, 0.975], ["B", 0.6526, 0.1951, 0.3114], ["O", 0.4764, 0.3344, 0.806], ["O", 0.2863, 0.2946, 0.7037], ["O", 0.3063, 0.9375, 0.0612], ["O", 0.2045, 0.5616, 0.1299], ["O", 0.0529, 0.4889, 0.5346], ["B", 0.8441, 0.9389, 0.122], ["O", 0.4627, 0.0894, 0.4571], ["B", 0.8675, 0.218, 0.9245], ["O", 0.4037, 0.7429, 0.5235], ["O", 0.336, 0.874, 0.8643], ["B", 0.2333, 0.843, 0.6621], ["O", 0.8753, 0.4229, 0.2311], ["O", 0.854, 0.0215, 0.5736], ["O", 0.0612, 0.7412, 0.1707], ["O", 0.0301, 0.8216, 0.3408], ["B", 0.5893, 0.2691, 0.1396], ["O", 0.962, 0.2296, 0.8686], ["O", 0.0881, 0.2234, 0.7288], ["O", 0.6604, 0.3601, 0.5328], ["Si", 0.3922, 0.8757, 0.9827], ["O", 0.9927, 0.9177, 0.5015], ["O", 0.5992, 0.2636, 0.3786], ["B", 0.5408, 0.2451, 0.8082], ["O", 0.2225, 0.1194, 0.5792], ["O", 0.5066, 0.9384, 0.9879], ["B", 0.2149, 0.6315, 0.3605], ["B", 0.8694, 0.646, 0.4299], ["B", 0.9826, 0.6077, 0.0316], ["B", 0.5739, 0.9832, 0.914], ["O", 0.5608, 0.4954, 0.7381], ["O", 0.7908, 0.7205, 0.4444], ["B", 0.2865, 0.4042, 0.6907], ["O", 0.5796, 0.1963, 0.561], ["B", 0.472, 0.4305, 0.7542], ["B", 0.6577, 0.493, 0.7904], ["O", 0.4149, 0.564, 0.0451], ["B", 0.2262, 0.8863, 0.8511], ["O", 0.3158, 0.3512, 0.2029], ["O", 0.3757, 0.4649, 0.7127], ["B", 0.1345, 0.4253, 0.5698], ["B", 0.4121, 0.0032, 0.4115], ["B", 0.5214, 0.1032, 0.5478], ["O", 0.1927, 0.7269, 0.308], ["O", 0.1803, 0.8492, 0.7585], ["Si", 0.814, 0.0445, 0.3232], ["O", 0.9541, 0.6458, 0.5007], ["B", 0.0955, 0.7651, 0.2725], ["O", 0.4761, 0.4549, 0.1877], ["O", 0.4818, 0.2675, 0.1657], ["O", 0.4747, 0.7109, 0.3211], ["B", 0.2547, 0.0365, 0.6482], ["O", 0.9569, 0.1792, 0.5295], ["B", 0.7308, 0.431, 0.4872], ["B", 0.2988, 0.7098, 0.5278], ["B", 0.2069, 0.9722, 0.0241], ["B", 0.9099, 0.1116, 0.6036], ["B", 0.9684, 0.7743, 0.1162], ["O", 0.8716, 0.5757, 0.3437], ["B", 0.1808, 0.6004, 0.029], ["O", 0.0577, 0.2373, 0.3793], ["O", 0.915, 0.1242, 0.3462], ["O", 0.6423, 0.2502, 0.85], ["O", 0.2525, 0.0802, 0.752], ["O", 0.6658, 0.4567, 0.8945], ["O", 0.1543, 0.0251, 0.2658], ["O", 0.809, 0.0106, 0.1984], ["B", 0.3655, 0.6571, 0.0131], ["B", 0.5285, 0.0509, 0.7366], ["O", 0.6232, 0.3226, 0.0508], ["O", 0.4615, 0.9064, 0.4051], ["O", 0.8287, 0.9408, 0.4015], ["O", 0.705, 0.1086, 0.3553], ["B", 0.612, 0.2712, 0.488], ["O", 0.6595, 0.2131, 0.2031], ["O", 0.1848, 0.5351, 0.3167], ["O", 0.1566, 0.3301, 0.5196], ["O", 0.1978, 0.4583, 0.6532], ["O", 0.9191, 0.8647, 0.1503], ["O", 0.0608, 0.4519, 0.2021], ["O", 0.2796, 0.9345, 0.6189], ["O", 0.4168, 0.7534, 0.0205], ["O", 0.7654, 0.4174, 0.3838], ["B", 0.8092, 0.5297, 0.6522], ["O", 0.6596, 0.0447, 0.9445], ["B", 0.0627, 0.8878, 0.4219], ["O", 0.2381, 0.2828, 0.3569], ["B", 0.2558, 0.2703, 0.2491], ["B", 0.9742, 0.1796, 0.4201], ["O", 0.918, 0.5451, 0.6596], ["O", 0.0807, 0.5954, 0.984], ["B", 0.9777, 0.5608, 0.5666], ["O", 0.3181, 0.0237, 0.3595], ["O", 0.6104, 0.7689, 0.4701], ["O", 0.2628, 0.6314, 0.4586], ["O", 0.521, 0.0286, 0.6288], ["O", 0.8358, 0.1189, 0.9581], ["Si", 0.4858, 0.7825, 0.4315], ["B", 0.1766, 0.0893, 0.1791], ["B", 0.8375, 0.4735, 0.3206], ["O", 0.55, 0.6264, 0.1676], ["B", 0.4225, 0.3585, 0.1825], ["O", 0.7692, 0.5138, 0.5489], ["B", 0.1495, 0.5167, 0.2134], ["B", 0.1489, 0.2831, 0.4199], ["B", 0.9892, 0.1954, 0.7688], ["O", 0.4988, 0.1512, 0.7722], ["O", 0.9159, 0.1366, 0.7103], ["O", 0.2317, 0.7489, 0.6054], ["B", 0.2143, 0.9922, 0.3521], ["B", 0.6891, 0.7277, 0.4045], ["O", 0.8027, 0.9448, 0.0212], ["O", 0.1638, 0.9315, 0.9304], ["B", 0.9565, 0.4669, 0.1695], ["O", 0.9285, 0.5259, 0.0815], ["Si", 0.2075, 0.1928, 0.6918], ["O", 0.1513, 0.0484, 0.0794], ["Si", 0.6869, 0.3362, 0.9391], ["O", 0.2618, 0.6507, 0.9738], ["B", 0.4792, 0.5494, 0.1332], ["B", 0.8897, 0.9551, 0.4926], ["O", 0.1654, 0.9282, 0.427], ["O", 0.5541, 0.9704, 0.8058], ["O", 0.7499, 0.5303, 0.7433], ["B", 0.5627, 0.6761, 0.2634], ["O", 0.6658, 0.6918, 0.3019], ["O", 0.9346, 0.7086, 0.0353], ["O", 0.2175, 0.1906, 0.1845]]}, "structure_after_r2scan": {"lattice_angstrom": [[12.261, -0.153, 0.295], [-0.153, 13.158, -0.225], [0.295, -0.225, 12.33]], "sites_fractional": [["O", 0.7863, 0.2188, 0.9805], ["B", 0.8025, 0.989, 0.9681], ["B", 0.6235, 0.1887, 0.3085], ["O", 0.475, 0.296, 0.8154], ["O", 0.2814, 0.2776, 0.6788], ["O", 0.3483, 0.9637, 0.0574], ["O", 0.2044, 0.6045, 0.1425], ["O", 0.1011, 0.5256, 0.5446], ["B", 0.8384, 0.9242, 0.1453], ["O", 0.438, 0.0767, 0.4509], ["B", 0.8726, 0.1645, 0.9393], ["O", 0.4118, 0.7743, 0.5301], ["O", 0.3575, 0.8947, 0.8573], ["B", 0.2183, 0.8579, 0.666], ["O", 0.8975, 0.4048, 0.2205], ["O", 0.8323, 0.0715, 0.5783], ["O", 0.0148, 0.7225, 0.239], ["O", 0.0042, 0.8393, 0.3895], ["B", 0.5668, 0.2776, 0.1505], ["O", 0.9565, 0.2105, 0.8801], ["O", 0.0733, 0.24, 0.7267], ["O", 0.6792, 0.312, 0.5309], ["Si", 0.4219, 0.8945, 0.9701], ["O", 0.9823, 0.9848, 0.5019], ["O", 0.5737, 0.2519, 0.3844], ["B", 0.5152, 0.2011, 0.8266], ["O", 0.1817, 0.1195, 0.5671], ["O", 0.544, 0.9425, 0.9592], ["B", 0.211, 0.6507, 0.3843], ["B", 0.8576, 0.6074, 0.4163], ["B", 0.9818, 0.6202, 0.0568], ["B", 0.6169, 0.9693, 0.8773], ["O", 0.5917, 0.4229, 0.7314], ["O", 0.7917, 0.6868, 0.4451], ["B", 0.3095, 0.3778, 0.666], ["O", 0.5527, 0.1817, 0.5623], ["B", 0.4919, 0.3755, 0.7483], ["B", 0.6894, 0.4135, 0.7781], ["O", 0.4137, 0.601, 0.0362], ["B", 0.2453, 0.9046, 0.8599], ["O", 0.3051, 0.396, 0.1844], ["O", 0.4087, 0.4153, 0.6952], ["B", 0.1569, 0.4393, 0.5576], ["B", 0.4148, 0.9812, 0.4086], ["B", 0.4952, 0.0924, 0.5422], ["O", 0.156, 0.7378, 0.3666], ["O", 0.1897, 0.868, 0.7739], ["Si", 0.7978, 0.0581, 0.3247], ["O", 0.9568, 0.602, 0.4632], ["B", 0.0586, 0.7654, 0.3309], ["O", 0.4775, 0.4832, 0.1569], ["O", 0.4678, 0.3089, 0.1913], ["O", 0.4828, 0.7221, 0.3244], ["B", 0.2066, 0.0406, 0.6345], ["O", 0.9289, 0.2214, 0.52], ["B", 0.7471, 0.3803, 0.4791], ["B", 0.3085, 0.7326, 0.5356], ["B", 0.244, 0.9924, 0.036], ["B", 0.8828, 0.1629, 0.6006], ["B", 0.9392, 0.7616, 0.1711], ["O", 0.8332, 0.5398, 0.3342], ["B", 0.1817, 0.6402, 0.0435], ["O", 0.0471, 0.2466, 0.3652], ["O", 0.8936, 0.1433, 0.3437], ["O", 0.6005, 0.1854, 0.8906], ["O", 0.2166, 0.0851, 0.7381], ["O", 0.7018, 0.365, 0.8716], ["O", 0.2494, 0.0942, 0.2812], ["O", 0.8075, 0.0101, 0.2031], ["B", 0.3713, 0.692, 0.0113], ["B", 0.5171, 0.0371, 0.724], ["O", 0.6106, 0.3161, 0.057], ["O", 0.4958, 0.9118, 0.402], ["O", 0.812, 0.9728, 0.4148], ["O", 0.6808, 0.11, 0.3454], ["B", 0.601, 0.2471, 0.4906], ["O", 0.6204, 0.2035, 0.2003], ["O", 0.1956, 0.5631, 0.3252], ["O", 0.1253, 0.3493, 0.5071], ["O", 0.2427, 0.4455, 0.6234], ["O", 0.8926, 0.8521, 0.1971], ["O", 0.0744, 0.4771, 0.2123], ["O", 0.2187, 0.9422, 0.6019], ["O", 0.4336, 0.7788, 0.0079], ["O", 0.7784, 0.3682, 0.3713], ["B", 0.8297, 0.4822, 0.6378], ["O", 0.7241, 0.9869, 0.8938], ["B", 0.0405, 0.9332, 0.4199], ["O", 0.2178, 0.3286, 0.3375], ["B", 0.248, 0.3145, 0.2304], ["B", 0.9549, 0.203, 0.4109], ["O", 0.9304, 0.5278, 0.6379], ["O", 0.0808, 0.6327, 0.0027], ["B", 0.9946, 0.5514, 0.5474], ["O", 0.3139, 0.9557, 0.3742], ["O", 0.6237, 0.7689, 0.4695], ["O", 0.2835, 0.6546, 0.4641], ["O", 0.4953, 0.0183, 0.6169], ["O", 0.8806, 0.0649, 0.9635], ["Si", 0.5017, 0.7942, 0.433], ["B", 0.222, 0.1286, 0.184], ["B", 0.8375, 0.438, 0.3094], ["O", 0.5517, 0.6477, 0.1594], ["B", 0.4158, 0.3979, 0.1738], ["O", 0.7891, 0.4608, 0.537], ["B", 0.157, 0.5486, 0.2237], ["B", 0.1292, 0.3075, 0.4041], ["B", 0.9717, 0.2155, 0.7712], ["O", 0.4681, 0.1209, 0.7732], ["O", 0.885, 0.1958, 0.7071], ["O", 0.2363, 0.7655, 0.6163], ["B", 0.2288, 0.0108, 0.3421], ["B", 0.6961, 0.7151, 0.4036], ["O", 0.8122, 0.913, 0.0396], ["O", 0.1914, 0.9493, 0.9489], ["B", 0.9728, 0.471, 0.1716], ["O", 0.9412, 0.528, 0.0894], ["Si", 0.1857, 0.193, 0.6803], ["O", 0.1925, 0.0642, 0.0997], ["Si", 0.6766, 0.2723, 0.9502], ["O", 0.2627, 0.6932, 0.9878], ["B", 0.4792, 0.5785, 0.1178], ["B", 0.874, 0.0052, 0.4997], ["O", 0.1244, 0.9807, 0.3655], ["O", 0.5842, 0.9756, 0.7729], ["O", 0.7815, 0.4588, 0.7342], ["B", 0.5689, 0.6856, 0.2605], ["O", 0.6731, 0.6884, 0.2979], ["O", 0.9199, 0.7049, 0.08], ["O", 0.227, 0.2306, 0.1662]]}, "run_times": ["r²SCAN and HSE06 on the channel's crystal in our DFT code (8 atoms): 55 s on 16 vCPUs (Intel Xeon).", "melt, quench and vibrations of the glass with PET-MAD, 6 runs (130 atoms): 2,673 to 3,858 s each on 4 vCPUs (AMD EPYC).", "r²SCAN relaxation of the glass in our DFT code, 6 runs (130 atoms): 301 to 851 s each on 16 vCPUs (AMD EPYC).", "levels of the glass in our DFT code, once with HSE06 and twice with dielectric-dependent PBE0, 6 runs (130 atoms): 257 to 444 s each on 16 vCPUs (AMD EPYC).", "melt and quench of the insulator on the channel with PET-MAD, 10 runs (267 atoms): 595 to 1,509 s each on 16 vCPUs (AMD EPYC, Intel Xeon).", "r²SCAN relaxation of the stack in our DFT code, 10 runs (267 atoms): 287 to 730 s each on 16 vCPUs (AMD EPYC, Intel Xeon)."]}